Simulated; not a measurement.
{"formula": "Ga3Sn", "space_group": "Fm-3m", "property": "Bader charges", "method": {"name": "r²SCAN, with Bader's analysis of the density", "program": "our DFT code", "known_error": "In our tests on over 100 crystals, our DFT code's and VASP's mean charges of an element differed by 0.01 e in the median, and by about 0.3 e at most, in perchlorates, where our DFT code's match a calculation with all the electrons."}, "notes": ["A Bader charge is not an oxidation state: in a salt it's usually smaller, and in an alloy it also counts how the atoms share the space.", "Our own script averages the atoms' charges, and gives any maximum of the density on a bond between two like atoms of a non-metal or metalloid to those atoms.", "Electrons between the atoms, as in an electride, count as an atom's unless the density has a maximum there.", "The values leave out spin–orbit coupling.", "The remaining notes are on the crystal's structure and ground state.", "r²SCAN puts grey tin, the reference for Sn, about 0.1 eV per atom too far below white tin, the metal (against the real difference in Mehl et al., arXiv:2010.07168). So a metal's formation energy can be about 0.1 eV too high for each Sn atom, as our fit to measured intermetallics also finds, with a wide scatter. That changes its energy above the hull only where elemental Sn is a competing phase."], "values": {"mean_charges_e": {"Ga": 0.0, "Sn": 0.01}, "mean_basin_volumes_Å3": {"Ga": 19.5, "Sn": 24.2}}, "structure": {"cell": {"a": 6.92}, "sites": [["Ga", "4a", 0, 0, 0], ["Ga", "8c", 0.25, 0.25, 0.25], ["Sn", "4b", 0.5, 0.5, 0.5]], "relaxed_in": "r²SCAN", "starting_structure": "a calculated one from the Alexandria database"}, "ground_state": {"method": "r²SCAN", "program": "our DFT code", "energy_above_hull_meV_per_atom": 220, "magnetic_order": "none"}, "notes_on_the_results": {"notes": ["The remaining notes are on the crystal's structure and ground state.", "Another structure of this formula, one from the Materials Project in space group I4/mmm, lies 21 meV per atom below the crystal."]}, "run_times": {"this_property": ["Our DFT code, r²SCAN single point with Bader charges (4 atoms, 14×14×14 k-mesh): 14 s on 4 vCPUs (Intel Xeon)."]}}